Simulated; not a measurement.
{"formula": "MgAu4ZnAl2", "space_group": "R-3m", "property": "relaxed structure and formation energy", "method": {"name": "r²SCAN", "program": "our DFT code", "known_error": "On alloys and other crystals with few anions or none in our tests, it missed measured formation enthalpies by 0.05 eV per atom and volumes by 1.5% on average. Its competing phases and elements may have used any of our builds. Put on one zero, their energies agreed within 0.13 meV per atom in nine of ten, but about one magnetic run in fifty ended in another state."}, "notes": ["A learned potential took the relaxation's first steps, and DFT finished it. No distortion of lower symmetry was looked for, except any that an order of spins or orbitals brings, so the crystal may be unstable against one.", "The values with spin–orbit coupling rest on a further run, with no atom moved. All the others leave it out. In our tests on six compounds, our DFT code and VASP differed by 0.01 eV per atom on average in the coupling's effect on the formation energy.", "The hull is built from a list of measured and predicted phases of these elements, in the same method. Most of those were relaxed by a learned potential and then loosely by DFT, which in a few left the potential's cell as it was.", "In our tests the cohesive energies of 22 transition metals missed by 0.4 eV per atom on average, and a compound carries its elements' errors in proportion.", "The states at the Fermi level are averaged over about 0.1 eV.", "A label such as Au1 counts that element's sites, in the structure's order.", "The formation energy is relative to hcp Mg, fcc Au, hcp Zn and fcc Al.", "Our list of phases has no other structure of this formula, so none was compared."], "values": {"formation_energy_eV_per_atom": -0.367, "energy_above_hull_meV_per_atom": 60, "cohesive_energy_eV_per_atom": 3.37, "band_gap_eV": 0.0, "states_at_fermi_level_per_eV_per_atom": 0.23, "unenhanced_sommerfeld_coefficient_mJ_per_K2_per_mol_of_atoms": 0.54, "density_g_per_cm3": 11.9, "volume_Å3_per_atom": 16.24, "magnetic_order": "none", "formation_energy_with_spin_orbit_eV_per_atom": -0.383, "band_gap_with_spin_orbit_eV": 0.0, "states_at_fermi_level_with_spin_orbit_per_eV_per_atom": 0.24, "dimensions_of_bonding": 3, "is_polar": false, "nearest_neighbours_Å": {"Au–Zn": 2.7, "Au–Al": 2.73, "Mg–Au": 2.78}, "neighbours": {"Mg": "8 Au (6 at 2.78 and 2 at 2.81 Å) and 6 Al at 3.17 Å", "Au1": "3 Zn at 2.75 Å, 4 Al (1 at 2.76 and 3 at 2.79 Å), 1 Mg at 2.81 Å and 6 Au (3 at 3.14 and 3 at 3.18 Å)", "Au2": "1 Zn at 2.70 Å, 4 Al (3 at 2.73 and 1 at 2.80 Å), 3 Mg at 2.78 Å and 6 Au (3 at 3.18 and 3 at 3.26 Å)", "Zn": "8 Au (2 at 2.70 and 6 at 2.75 Å) and 6 Al at 3.21 Å", "Al": "8 Au at 2.73 to 2.80 Å, 3 Mg at 3.17 Å and 3 Zn at 3.21 Å"}, "lowest_mixture_of_other_formulas": [{"formula": "MgAu2Al", "space_group": "P6_3/mmc", "share_of_atoms": 0.467, "formation_energy_eV_per_atom": -0.532, "structure_is_by_analogy": true}, {"formula": "Au2Zn2Al", "space_group": "P2_1/m", "share_of_atoms": 0.312, "formation_energy_eV_per_atom": -0.313, "structure_is_from": "our own calculations"}, {"formula": "Au7Al4", "space_group": "P2_1/m", "share_of_atoms": 0.183, "formation_energy_eV_per_atom": -0.349, "structure_is_from": "our own calculations"}, {"formula": "Mg2Au6Al", "space_group": "P4_2/mnm", "share_of_atoms": 0.037, "formation_energy_eV_per_atom": -0.443, "structure_is_from": "Alexandria"}], "energy_above_that_mixture_meV_per_atom": 60}, "structure": {"cell": {"a": 4.51, "c": 22.135}, "sites": [["Mg", "3a", 0, 0, 0], ["Au", "6c", 0, 0, 0.1268], ["Au", "6c", 0, 0, 0.3778], ["Zn", "3b", 0, 0, 0.5], ["Al", "6c", 0, 0, 0.2513]], "relaxed_in": "r²SCAN", "before_relaxation": {"source": "a calculated one from the Alexandria database", "space_group": "R-3m", "cell": {"a": 4.552, "c": 22.41}, "sites": [["Mg", "3a", 0, 0, 0], ["Au", "6c", 0, 0, 0.126], ["Au", "6c", 0, 0, 0.3779], ["Zn", "3b", 0, 0, 0.5], ["Al", "6c", 0, 0, 0.2512]]}}, "notes_on_the_results": {"notes": ["No lower state came from starting with parallel spins."]}, "run_times": {"relaxation_and_ground_state": ["The learned potential PET-MAD, first guess at the structure, which DFT may not use (8 atoms): 12 s on 4 vCPUs (AMD EPYC).", "Our DFT code, r²SCAN single point, 5 runs (8 atoms): from 6 s (256 k-points, spin-polarised, light settings) to 13 s (864 k-points) on 4 vCPUs (AMD EPYC), summing to 42 s.", "Our DFT code, r²SCAN relaxation (8 atoms, 338 k-points, 4 steps): 7 s on 16 vCPUs (AMD EPYC).", "Our DFT code, r²SCAN single point with band energies (8 atoms, 392 k-points, bands at 180 k-points): 10 s on 16 vCPUs (AMD EPYC).", "Our DFT code, r²SCAN single point with density of states (8 atoms, 196 k-points, 1,568-point k-mesh for the density of states): 11 s on 4 vCPUs (AMD EPYC).", "Our DFT code, r²SCAN+SOC single point with density of states (8 atoms, 196 k-points, 1,568-point k-mesh for the density of states): 30 s on 16 vCPUs (AMD EPYC).", "Together these used 17 vCPU-minutes."]}}